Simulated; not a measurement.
{"formula": "MnAl2O4", "space_group": "Fd-3m", "property": "Raman spectrum", "method": {"name": "harmonic modes at Γ, from force constants by displacements in r²SCAN+U, and Raman tensors by perturbation theory in PBEsol, with Placzek's formula for a powder's areas at 532 nm and 300 K, off resonance", "program": "The DFT code, with our own scripts for the modes, their symmetries and their areas", "known_error": "In our tests on 11 magnets with a gap, ten of them with a U, half of 62 measured Raman lines were met within 1.2%, and nine in ten within 3.8%."}, "notes": ["Strongest means of largest area. Widths aren't calculated, and a narrow line may stand taller.", "At third order the DFT code takes a magnet only in a GGA without a U, whose gap is usually far too narrow, and the response may then be several times too large. So the lines' areas, the permittivity and any longitudinal frequency are unsettled, and nothing that rests on them counts as a value.", "Only a few kinds of bond are examined in naming a mode's motion, so it may also stretch others.", "Scattering by magnons is left out.", "The remaining notes are on the crystal's structure and ground state.", "In our tests on oxides of divalent Mn or Ni, the gap in r²SCAN with a U was mostly too narrow, by up to 1.8 eV.", "r²SCAN+U can choose the wrong magnetic order, or give one to a crystal that really has none."], "caution": "Some of these results are doubtful; see the notes after them.", "structure": {"origin_choice": 2, "cell": {"a": 8.209}, "sites": [["Mn", "8a", 0.125, 0.125, 0.125], ["Al", "16d", 0.5, 0.5, 0.5], ["O", "32e", 0.2665, 0.2665, 0.2665]], "relaxed_in": "r²SCAN+U (U = 1.7 eV on Mn)", "starting_structure": "a calculated one from the Materials Project"}, "values": {"lines_allowed_by_symmetry": 5, "strongest_line_cm-1": null, "strongest_line_percent_of_area": null, "strongest_line_efficiency_1e-9_per_cm_per_sr": null, "total_efficiency_1e-9_per_cm_per_sr": null, "lines": [{"frequency_cm-1": 201, "symmetry": "T2g", "area_percent_of_strongest": null, "kinetic_energy_and_motion": "Mn 91%"}, {"frequency_cm-1": 406, "symmetry": "Eg", "area_percent_of_strongest": null, "kinetic_energy_and_motion": "O 100%"}, {"frequency_cm-1": 501, "symmetry": "T2g", "area_percent_of_strongest": null, "kinetic_energy_and_motion": "O 94%"}, {"frequency_cm-1": 647, "symmetry": "T2g", "area_percent_of_strongest": null, "kinetic_energy_and_motion": "O 98%"}, {"frequency_cm-1": 780, "symmetry": "A1g", "area_percent_of_strongest": null, "kinetic_energy_and_motion": "O 100%; stretches Mn–O"}], "optical_modes_by_where_symmetry_allows_them": {"Raman": "A1g + Eg + 3T2g", "infrared": "4T1u", "neither Raman nor infrared": "2A2u + 2Eu + T1g + 2T2u"}, "mean_electronic_permittivity_in_PBEsol": null}, "measured": ["The measured highest Raman-active phonon that isn't an LO mode is 775 cm⁻¹, at room temperature, by Raman spectroscopy, on a single crystal (D’Ippolito et al., Journal of Raman Spectroscopy, 2015).", "A measured frequency includes anharmonicity, which a harmonic one leaves out, and a mode that the measurement doesn't see can lie higher."], "ground_state": {"method": "r²SCAN+U", "program": "dft", "energy_above_hull_meV_per_atom": 0, "magnetic_order": "antiferromagnetic"}, "notes_on_the_results": {"notes": ["By the unsettled areas, the line of largest area, at 201 cm⁻¹ and of symmetry T2g, has an efficiency of 172 × 10⁻⁹ per cm and steradian, and 96% of the area of all the lines. Together, they have 179 × 10⁻⁹ per cm and steradian.", "With a least direct gap of only 2.33 eV in PBEsol, the Raman strengths are rough, and in our test a gap of 1.2 eV gave ZnO the wrong strongest line. They grow fast as a gap narrows, so any error in the gap shows in them, and a laser of 2.33 eV that is near the real gap, or above it, gives other strengths, by resonance.", "A separate calculation of its harmonic spectrum, by frozen waves, found no imaginary mode at its own wavevectors."]}, "run_times": {"this_property": ["r²SCAN+U finite-difference Γ-point phonons with their ground state (14 atoms, 4×4×4 k-mesh, spin-polarised): 1.9 min on 4 vCPUs (Intel Xeon Platinum 8488C).", "PBEsol single point, 2 runs (14 atoms, spin-polarised): 9 s (4×4×4 k-mesh) and 9 s (7×7×7 k-mesh) on 4 vCPUs (Intel Xeon).", "PBEsol DFPT Raman tensors and χ⁽²⁾ with their ground state (14 atoms, 4×4×4 k-mesh, 6×6×6 k-mesh for the field's response in a reduced basis, spin-polarised): 9.0 min on 16 vCPUs (Intel Xeon).", "PBEsol single point (14 atoms, 4×4×4 k-mesh, spin-polarised): 4 s on 4 vCPUs (AMD EPYC).", "PBEsol single point with band energies, 2 runs (14 atoms, 7×7×7 k-mesh, spin-polarised): 22 s (bands at 9 k-points) and 41 s (bands at 33 k-points) on 4 vCPUs (Intel Xeon).", "Together these used 2.6 vCPU-hours."]}}